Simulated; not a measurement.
{"formula": "MgAtBr", "space_group": "C2/m", "property": "effective masses", "method": {"name": "r²SCAN+rVV10 without spin–orbit coupling or phonons, as the bare bands' conductivity masses, averaged over each edge's carriers at 300 K", "program": "The DFT code and BoltzTraP2 26.3.1", "known_error": "Without spin–orbit coupling, masses in compounds of Tl, Pb, Bi, Po or At can be far off, and in our tests on two lead chalcogenides were about four times the measured ones or more."}, "notes": ["The layers lie in the bc plane.", "A carrier's mass is the harmonic mean over directions.", "The distance to the next band is the least at one k-point, among the states within 0.1 eV of the edge.", "Spin–orbit coupling on its heavy atoms can change the masses markedly.", "Coordinates of k are in the reciprocal axes of the conventional cell.", "The remaining notes are on the crystal's structure and ground state.", "Nearly all the compounds of At from which the hull is built are copies of like elements' compounds, so a missing competing phase is likelier than usual.", "Spin–orbit coupling, left out unless a result names it, is strong in At. In our r²SCAN tests it raised four astatides' formation energies by 0.2 eV per At atom, lowered KAtF₄'s by as much, and narrowed the astatides' gaps by up to 0.9 eV.", "The gap in r²SCAN+rVV10 is typically 20 to 30% too narrow, by our tests.", "With spin–orbit coupling a gap in r²SCAN+rVV10 is usually too narrow, so it needn't be nearer the real one than the gap without."], "caution": "Some of these results are doubtful; see the notes after them.", "values": {"electron_mass_mₑ": 0.23, "electron_masses_by_direction_mₑ": {"at 5° from the normal to the bc plane": 0.25, "across that direction": 0.22}, "electron_mass_within_layers_mₑ": 0.22, "electron_density_of_states_mass_mₑ": 0.22, "effective_density_of_conduction_states_at_300_K_per_cm3": 2.6e+18, "conduction_bottom_at": "Γ", "distance_to_the_next_conduction_band_eV": 0.63, "hole_mass_mₑ": 0.76, "hole_masses_by_direction_mₑ": {"along b": 0.26, "at 22° from the normal to the ab plane": 11, "along [10−1]": 38}, "hole_mass_within_layers_mₑ": 0.52, "hole_density_of_states_mass_mₑ": 2.9, "effective_density_of_valence_states_at_300_K_per_cm3": 1.2e+20, "valence_top_at": "zone-boundary point k = (1, 0, 0)", "distance_to_the_next_valence_band_eV": 0.33}, "structure": {"cell": {"a": 14.638, "b": 4.096, "c": 6.951, "beta": 112.12}, "sites": [["Mg", "4i", 0.2504, 0, 0.2601], ["At", "4i", 0.1156, 0, 0.8123], ["Br", "4i", 0.3547, 0, 0.6687]], "relaxed_in": "r²SCAN+rVV10", "starting_structure": "a guess, made by putting other elements into another crystal's structure, with its cell estimated from like compounds, by learned potentials and a fit to DFT's volumes"}, "ground_state": {"method": "r²SCAN+rVV10", "program": "dft", "energy_above_hull_meV_per_atom": 18, "magnetic_order": "none"}, "notes_on_the_results": {"notes": ["With spin–orbit coupling the valence top is at Γ, so the holes' masses may differ from these."]}, "run_times": {"this_property": ["r²SCAN+rVV10 single point with band energies (6 atoms, 48 k-points, bands at 86 k-points): 15 s on 4 vCPUs (AMD EPYC).", "r²SCAN+rVV10 single point with band energies, 4 runs (6 atoms, 48 k-points): from 9 s (bands at 320 k-points) to 15 s (bands at 253 k-points) on 16 vCPUs, summing to 46 s.", "BoltzTraP2, band interpolation and Boltzmann transport (6 atoms, 4 bands, 516 irreducible k-points): 5 s on 4 vCPUs (AMD EPYC).", "Together these used 14 vCPU-minutes."]}}